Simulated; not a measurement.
{"formula": "GaBO3", "space_group": "R-3c", "property": "infrared spectrum", "method": {"name": "r²SCAN, from the harmonic vibrations at Γ and the Born charges", "program": "dft", "known_error": "In our tests of r²SCAN on 200 measured infrared and Raman lines of 41 crystals, half of the frequencies were within 1.6% and nine in ten within 7%, soft ones worst, but no intensity was compared with a measurement."}, "notes": ["By symmetry, the optical modes are A1g + 4Eg, seen in Raman spectra alone; 3A2u + 5Eu, seen in infrared spectra alone; and 2A1u + 3A2g, seen in neither.", "The lines are at their harmonic, transverse frequencies. Stability away from Γ wasn't calculated. Only some are described one by one, mostly the strongest. Intensities are areas, averaged over directions and for a mole of the formula as it's written. A relative one has the largest as 100, and is null where symmetry forbids the line. Brackets give the direction of the field that is absorbed. Only the main shares of the kinetic energy are given. A line with no motion named may still stretch bonds.", "The remaining notes are on the crystal's structure and ground state.", "The gap in r²SCAN is typically 20 to 30% too narrow, by our tests."], "structure": {"cell": {"a": 4.572, "c": 14.198}, "sites": [["Ga", "6b", 0, 0, 0], ["B", "6a", 0, 0, 0.25], ["O", "18e", 0.301, 0, 0.25]], "relaxed_in": "r²SCAN", "starting_structure": "a measured one from the Crystallography Open Database"}, "values": {"infrared_active_lines": 8, "strongest_line_cm-1": 1249, "its_intensity_km_per_mol": 2542, "total_intensity_km_per_mol": 4253, "highest_polar_longitudinal_frequency_cm-1": 1421, "lines": [{"frequency_cm-1": 223, "symmetry": "Eu (⊥ c)", "relative_intensity": 2, "raman_active": false, "kinetic_energy": "Ga 88%"}, {"frequency_cm-1": 239, "symmetry": "A2u (∥ c)", "relative_intensity": 11, "raman_active": false, "kinetic_energy": "O 53%, Ga 40%"}, {"frequency_cm-1": 279, "symmetry": "Eu (⊥ c)", "relative_intensity": 11, "raman_active": false, "kinetic_energy": "O 68%, Ga 32%"}, {"frequency_cm-1": 365, "symmetry": "Eu (⊥ c)", "relative_intensity": 21, "raman_active": false, "kinetic_energy": "O 67%, Ga 25%", "motion": "stretches Ga–O"}, {"frequency_cm-1": 700, "symmetry": "Eu (⊥ c)", "relative_intensity": 6, "raman_active": false, "kinetic_energy": "O 91%", "motion": "bends BO₃ groups"}, {"frequency_cm-1": 706, "symmetry": "A2u (∥ c)", "relative_intensity": 15, "raman_active": false, "kinetic_energy": "B 72%, O 28%", "motion": "bends BO₃ groups"}, {"frequency_cm-1": 1249, "symmetry": "Eu (⊥ c)", "relative_intensity": 100, "raman_active": false, "kinetic_energy": "B 74%, O 26%", "motion": "stretches B–O antisymmetrically"}, {"frequency_cm-1": 1251, "symmetry": "Eg", "relative_intensity": null, "raman_active": true, "kinetic_energy": "B 76%, O 24%", "motion": "stretches B–O antisymmetrically"}], "all_absorbing_lines_cm-1": [223, 239, 279, 365, 452, 700, 706, 1249], "their_relative_intensities": [2, 11, 11, 21, 1, 6, 15, 100]}, "ground_state": {"method": "r²SCAN", "program": "dft", "energy_above_hull_meV_per_atom": 0, "magnetic_order": "none"}, "notes_on_the_results": {"notes": ["The Born charges, as means over directions and each element's atoms, are 3.45 for Ga, 2.27 for B and −1.91 for O."]}, "run_times": {"this_property": ["r²SCAN DFPT Γ-point phonons, permittivity and Born charges with their ground state (10 atoms, 100 k-points, 144-point k-mesh for the field's response in a reduced basis): 74 s on 16 vCPUs (AMD EPYC)."]}}